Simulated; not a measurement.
{"formula": "Ba3Sr3Sb2As4", "space_group": "P-62m", "property": "band gap", "method": {"name": "HSE06, without phonons or spin–orbit coupling, but for the values that name the coupling", "program": "dft", "known_error": "In our tests on 27 semiconductors to which it gave under 1 eV, HSE06 missed the measured gap by 0.2 eV on average."}, "notes": ["The change that spin–orbit coupling makes to the gap is from HSE06 made self-consistent with it.", "In our tests on 16 gaps under 4 eV, HSE06 with the coupling was 0.2 eV narrower than measured on average, and it can be 1 eV narrower in an ionic crystal."], "structure": {"cell": {"a": 8.626, "c": 6.579}, "sites": [["Ba", "3f", 0.3696, 0, 0], ["Sr", "3g", 0.6729, 0, 0.5], ["Sb", "2e", 0, 0, 0.2187], ["As", "4h", "1/3", "2/3", 0.307]], "relaxed_in": "r²SCAN+rVV10", "starting_structure": "a calculated one from the Open Quantum Materials Database"}, "values": {"band_gap_eV": 0.7, "gap_type": "indirect", "valence_top_at": "Γ", "conduction_bottom_at": "A", "least_direct_gap_eV": 1.18, "least_direct_gap_at": "A", "band_gap_with_spin_orbit_eV": 0.55, "least_direct_gap_with_spin_orbit_eV": 1.15}, "ground_state": {"method": "r²SCAN+rVV10", "program": "dft", "energy_above_hull_meV_per_atom": 14, "band_gap_eV": 0.37, "band_gap_with_spin_orbit_eV": 0.24, "magnetic_order": "none"}, "run_times": {"this_property": ["HSE06 single point with band energies, 2 runs (12 atoms): 16 s (12 k-points, bands at 1 k-point) and 53 s (4×4×4 k-mesh, bands at 3 k-points) on 16 vCPUs (AMD EPYC).", "HSE06+SOC single point with band energies (12 atoms, 12 k-points, bands at 1 k-point): 48 s on 32 vCPUs (AMD EPYC).", "Together these used 44 vCPU-minutes."]}}